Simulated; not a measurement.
{"formula": "Rb2PdMoS4", "space_group": "Fddd", "property": "spin–orbit splittings at the band edges", "method": {"name": "r²SCAN with spin–orbit coupling", "program": "dft", "known_error": "In our tests on 11 semiconductors with no atom heavier than tellurium, r²SCAN's split-off energies were typically 5% under the measured ones (in Carrier and Wei, arXiv:cond-mat/0403409), while its gaps are usually too narrow, and its spin splittings have had only one test against measurement (Sakano et al., arXiv:1205.3005)."}, "notes": ["The bands, and so the gap, were made self-consistent with spin–orbit coupling, with no atom moved.", "The crystal has an inversion, which with time reversal keeps every level twofold, so no band's spins are split.", "Coordinates of k are in the reciprocal axes of the conventional cell."], "caution": "The crystal's structure or ground state is in some doubt; see the notes after the results.", "structure": {"origin_choice": 2, "cell": {"a": 5.571, "b": 13.286, "c": 23.217}, "sites": [["Rb", "16g", 0.125, 0.125, 0.3016], ["Pd", "8a", 0.125, 0.125, 0.125], ["Mo", "8b", 0.125, 0.125, 0.625], ["S", "32h", 0.0999, 0.275, 0.8194]], "relaxed_in": "r²SCAN+rVV10", "starting_structure": "a calculated one from the Alexandria database"}, "values": {"r²SCAN_gap_without_the_coupling_eV": 0.77, "r²SCAN_gap_with_the_coupling_eV": 0.77, "valence_top_at": "near k = (0.55, 0.03, 0.01)", "conduction_bottom_at": "Γ", "valence_spin_splitting_meV": 0, "valence_spin_splitting_coefficient_α_eV_Å": 0, "conduction_spin_splitting_meV": 0, "conduction_spin_splitting_coefficient_α_eV_Å": 0}, "ground_state": {"method": "r²SCAN+rVV10", "program": "dft", "energy_above_hull_meV_per_atom": 24, "magnetic_order": "none"}, "notes_on_the_results": {"notes": ["Without the coupling, neither edge is a threefold level that lies clear of the other bands, so no split-off energy is given.", "The remaining notes are on the crystal's structure and ground state.", "At its size, the gap in r²SCAN+rVV10 is typically 20 to 40% too narrow, by our tests, and can be under half the real one."]}, "run_times": {"this_property": ["r²SCAN single point, 2 runs (16 atoms): 10 s (20 k-points) and 26 s (120 k-points) on 4 vCPUs.", "r²SCAN single point with band energies, 3 runs (16 atoms, 81 k-points): from 7 s (bands at 27 k-points) to 13 s (bands at 74 k-points) on 16 vCPUs (AMD EPYC), summing to 29 s.", "r²SCAN+SOC single point with band energies (16 atoms, 40 k-points, with a search for the band edges over many further k-points): 22 s on 16 vCPUs (AMD EPYC).", "Together these used 16 vCPU-minutes."]}}